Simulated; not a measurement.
{"formula": "Mg6SnO8", "space_group": "Fm-3m", "property": "point defect", "of": {"defect": "Sn on Mg's site"}, "method": {"name": "r²SCAN supercell at one k-point, searched from several starting structures in PBEsol, relaxed in VASP, given its energies by single points in our DFT code, corrected for its size, and set against HSE06's band edges", "program": "VASP 6.6.1 for the supercells' structures, with our DFT code for their energies, our DFT code for the band edges and the permittivity, and pydefect 0.10.1 for the correction", "known_error": "This sort of defect wasn't checked systematically, but donors' levels deeper than 0.1 eV were 0.4 eV from measured ones on average, and anion vacancies' 0.6 eV; formation energies were 0.5 eV off for Schottky and Frenkel pairs, nearly all in halides, and a like calculation of neutral oxygen vacancies was 0.8 eV off. All those tests but the oxygen vacancies' had VASP's energies for the supercells, and not our DFT code's. The cells weren't relaxed again in our DFT code, which would usually change the energies only slightly. A capture's relaxation and emission peak are more sensitive to that."}, "notes": ["Charges from +2 to 0 were calculated, in a supercell of 90 atoms whose images lie 10.5 Å apart. There, at one mean-value k-point, away from Γ, VASP relaxed eleven defect structures with PBEsol, and then, with r²SCAN, the best at each charge that the defect held. A relaxation stops, often at its first step in the second functional, once it is predicted to gain under 4 meV more in the first or 8 meV in the second, and that gain is counted. One that runs out of steps may have up to 50 meV left. The size correction (after Kumagai and Oba) uses a static permittivity of 9.7.", "The remaining notes are on the crystal's structure and ground state.", "The gap in r²SCAN is typically 20 to 30% too narrow, by our tests."], "caution": "Some of these results are doubtful; see the notes after them.", "structure": {"cell": {"a": 8.537}, "sites": [["Mg", "24d", 0, 0.25, 0.25], ["Sn", "4a", 0, 0, 0], ["O", "8c", 0.25, 0.25, 0.25], ["O", "24e", 0.2391, 0, 0]], "relaxed_in": "r²SCAN", "starting_structure": "a guess, made by putting other elements into a known structure and scaling its cell"}, "values": {"host_band_gap_eV": 5.57, "stable_charges": [2, 0], "further_charges_may_be_stable": true, "transition_levels": [{"charges": "+2/0", "above_valence_band_eV": 4.05, "below_conduction_band_eV": 1.52}], "formation_energy_with_fermi_level_at_valence_band_top_eV": {"+2": -4.88, "+1": -0.69, "0": 3.22}, "formation_energy_with_fermi_level_in_mid_gap_eV": 0.69, "growth_for_these_energies": {"favours_the_defect": "most", "chemical_potentials_from_elements_at_0_K_eV": {"Sn": 0.0, "Mg": -3.1}, "in_equilibrium_with": ["the phases into which the crystal would decompose, in its place", "elemental Sn", "solid MgO from the Materials Project", "solid Mg₂SnO₄ from Alexandria"]}, "opposite_growth": {"chemical_potentials_from_elements_at_0_K_eV": {"Sn": -3.48, "Mg": -4.85}, "in_equilibrium_with": ["the phases into which the crystal would decompose, in its place", "O₂ gas at 1000 K and 1 bar", "solid MgO from the Materials Project", "solid Mg₂SnO₄ from Alexandria"], "adds_to_formation_energy_eV": 1.74}, "capture_of_a_carrier": {"charge_before": 0, "captures": "hole", "zero_phonon_line_eV": 3.9, "relaxation_energy_eV": 1.37, "mean_phonon_energy_meV": 69, "huang_rhys_factor": null, "classical_barrier_to_nonradiative_capture_eV": null, "emission_peak_if_radiative_eV": 2.53, "emission_width_at_300_K_eV": 0.78}}, "ground_state": {"method": "r²SCAN", "program": "our DFT code", "energy_above_hull_meV_per_atom": 64, "magnetic_order": "none"}, "notes_on_the_results": {"notes": ["The perfect crystal gains by a distortion that a defect or a carrier set off in another calculation, so it is probably unstable at 0 K, and these numbers are for the undistorted form.", "Aligned by the mean electrostatic potential, HSE06's valence-band top lies 0.78 eV below r²SCAN's, and its conduction-band bottom 0.13 eV above r²SCAN's, whose gap is 4.66 eV with the supercell's settings. These values leave out spin–orbit coupling, which hardly changes the ground state's gap. Unless it is said below, a deep level stays put while those edges move, so its depth changes by that edge's shift.", "The formation energies and levels are from single points in our DFT code with r²SCAN, at the same k-point, on the structures that VASP relaxed: the perfect cell's and the defect's at charges of +2, +1 and 0. The elements' energies are our DFT code's too, as the chemical potentials are. The structures, the spins, the orbitals that decide which states count and the relaxation that follows a capture are VASP's. So are r²SCAN's own gap and band edges above, and the energy by which the perfect crystal traps a carrier, which therefore compares only roughly with the energies here.", "The level (+2/0) takes more than one electron at once (negative U), and there the charge +1 lies 0.15 eV higher.", "At a charge of +2, it has 6 O at 2.09 Å, where Mg had 6 O at 2.14 Å. At a charge of 0, it has 6 O at 2.35 Å, where Mg had 6 O at 2.14 Å.", "These energies put the crystal 64 meV per atom above its competing phases of other formulas, so it is taken as level with them, which narrows the chemical potentials' range or fixes them.", "At a charge of 0 the defect can capture a hole from the valence-band top, which frees 3.90 eV. The atoms then move, by 1.4 amu^½ Å in mass-weighted distance, and give 1.37 eV to phonons, so the emission peaks at 2.53 eV. Of that relaxation, 0.45 eV is the correction for the cell's size, mostly for the ions' polarisation beyond it. The motion and its forces are only those within the cell. By the forces that set off that motion, the phonons' mean energy is 69 meV. That makes the band 0.72 eV wide at half its height in the cold, and 0.78 eV at 300 K. The classical barrier to capture and the Huang–Rhys factor are too sensitive to the small forces that were left on the initial structure to be given. Any error in HSE06's gap passes into these energies. This capture is at the level (+1/0), 3.90 eV above the valence-band top and 1.67 eV below the conduction-band bottom. That isn't among the levels above, since the state at a charge of +1 misses being stable by 0.15 eV where it comes nearest. In that state, with one unpaired electron and 36% of the atoms' spin on one Sn, it has 6 O at 2.22 Å, where Mg had 6 O at 2.14 Å. Stiff modes rule the phonons' mean energy, so a Huang–Rhys factor made from it would be a lower bound. The hole is taken from its band's edge, though by this method it first traps itself in this crystal, by 0.51 eV, which would lower the zero-phonon line by as much. In our tests in GaN, this method's emission peaks were 0.15 to 0.9 eV too low.", "No run was made at a negative charge, since the search stops where PBEsol shows no level of the defect's own for more electrons, so such a state isn't ruled out.", "O₂ is taken as no richer than at 1000 K and 1 bar, and all else is at 0 K. With the Fermi level less than 2.44 eV above the valence-band top its energy is below zero, so it would form until it had pushed the Fermi level back. No growth is in equilibrium with so unstable a crystal. Its own atoms' chemical potentials are on average 0.06 eV higher than those that are used, and one element's may be many times that, which would shift the formation energies, but not the levels.", "Only the nearest neighbours are listed, so longer bonds may be left out. HSE06 often makes so wide a gap too narrow, by a few tenths of an eV or, in the widest, by over 2 eV, so levels may lie further from one edge or both than is given, and one just inside the true gap may be missed. The edges' error also passes into the formation energies of charged states, and of those with a shallow or localised carrier."]}, "run_times": {"this_property": ["Our DFT code, HSE06 single point with band energies (15 atoms, 3×3×3 k-mesh, bands at 1 k-point): 12 s on 16 vCPUs (AMD EPYC).", "Our DFT code, r²SCAN single point with band energies (15 atoms, 5×5×5 k-mesh, bands at 4 k-points): 4 s on 4 vCPUs (AMD EPYC).", "Our DFT code, r²SCAN DFPT Γ-point phonons, permittivity and Born charges with their ground state (15 atoms, 4×4×4 k-mesh, further k-points of its own for the field's response): 16 s on 16 vCPUs (AMD EPYC).", "pydefect, finite-size charge corrections, 10 runs: 2 to 3 s each on 4 vCPUs (AMD EPYC), summing to 22 s.", "Our DFT code, r²SCAN single point, 4 runs (90 atoms, 1 k-point): from 14 s (charged cell) to 33 s (spin-polarised, charged cell) on 4 vCPUs (Intel Xeon), summing to 80 s.", "Its runs, timed or not, include those on the perfect crystal, and any on an element, but not those behind its hull of competing phases."]}}